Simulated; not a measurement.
{"formula": "BaSiF6", "space_group": "R-3m", "property": "point defect", "of": {"defect": "Cr on Si's site"}, "method": {"name": "HSE06 supercell at one k-point, with the atoms held where r²SCAN left them after a search in PBEsol, and corrected for its size", "program": "VASP 6.6.1, with our DFT code for the band gap and the permittivities, and pydefect 0.10.1 for the correction", "known_error": "Twelve levels of V to Ni in five semiconductors, none an oxide or halide, lay 0.2 eV too near the valence band on average and up to 0.75."}, "notes": ["Charges from +2 to −4 were calculated, in a supercell of 64 atoms whose images lie 9.5 Å apart. There, at one mean-value k-point, away from Γ, VASP relaxed 39 defect structures with PBEsol, and then, with r²SCAN, the best at each charge that the defect held. A relaxation stops, often at its first step in the second functional, once it is predicted to gain under 4 meV more in the first or 8 meV in the second, and that gain is counted. One that runs out of steps may have up to 50 meV left. The size correction (after Kumagai and Oba) uses a static permittivity of 7.1 to 7.4 by axis.", "Only the nearest neighbours are listed, so longer bonds may be left out.", "The remaining notes are on the crystal's structure and ground state.", "The gap of a halide in r²SCAN is typically 25 to 35% too narrow, by our tests."], "caution": "Some of these results are doubtful; see the notes after them.", "structure": {"cell": {"a": 7.199, "c": 6.981}, "sites": [["Ba", "3a", 0, 0, 0], ["Si", "3b", 0, 0, 0.5], ["F", "18h", 0.1099, 0.8901, 0.643]], "relaxed_in": "r²SCAN", "starting_structure": "a measured one from the Crystallography Open Database"}, "values": {"host_band_gap_eV": 10.16, "stable_charges": [1, 0, -1, -2], "transition_levels": [{"charges": "+1/0", "above_valence_band_eV": 1.04, "below_conduction_band_eV": 9.12}, {"charges": "0/-1", "above_valence_band_eV": 3.53, "below_conduction_band_eV": 6.63}, {"charges": "-1/-2", "above_valence_band_eV": 8.51, "below_conduction_band_eV": 1.65}]}, "ground_state": {"method": "r²SCAN", "program": "our DFT code", "energy_above_hull_meV_per_atom": 0, "magnetic_order": "none"}, "notes_on_the_results": {"notes": ["VASP then ran HSE06 on six of the defect's structures and on the perfect cell, with the atoms held. Those are the states that were stable in r²SCAN or might become so, with any other spin that lay lowest in PBEsol but that neither of the two could hold, and the hybrid hasn't tested any other charge. The valence-band top is the perfect cell's highest level, moved by r²SCAN's step from its k-point to the true top, and the gap of 10.2 eV is HSE06's by our DFT code.", "As the Fermi level rises through the gap, the defect's charge goes from +1 to 0, then −1, then −2. (+1/0) lies 1.04 eV above the valence-band top and 9.12 eV below the conduction-band bottom. (0/−1) lies 3.53 eV above the valence-band top and 6.63 eV below the conduction-band bottom. (−1/−2) lies 8.51 eV above the valence-band top and 1.65 eV below the conduction-band bottom.", "Counting from the valence-band top, the study from r²SCAN's energies, in the same gap, has (+2/+1) at 0.22 eV; (+1/0) at 1.75 eV; (0/−1) at 3.94 eV; (−1/−2) at 8.87 eV.", "At a charge of +1, with one unpaired electron and 96% of the atoms' spin on one Cr, it has 6 F at 1.76 Å, where Si had 6 F at 1.69 Å. At a charge of 0, with two unpaired electrons and 98% of the atoms' spin on one Cr, it has 6 F at 1.83 Å, where Si had 6 F at 1.69 Å. At a charge of −1, with three unpaired electrons and 98% of the atoms' spin on one Cr, it has 6 F at 1.91 Å, where Si had 6 F at 1.69 Å. At a charge of −2, with four unpaired electrons and 97% of the atoms' spin on one Cr, it has 6 F at 1.97 to 2.14 Å, where Si had 6 F at 1.69 Å.", "At a charge of +2, 0, −2 and −4 at least one starting structure didn't settle, or rearranged the whole cell, and is left out. Where Cr has a partly filled d or f shell, its levels are less sure, since its structures and spins come from semilocal functionals, and a hybrid too can misplace such a shell.", "HSE06 often makes so wide a gap too narrow, by a few tenths of an eV or, in the widest, by over 2 eV, so levels may lie further from one edge or both than is given, and one just inside the true gap may be missed."]}, "run_times": {"this_property": ["Our DFT code, r²SCAN single point (8 atoms, 100 k-points): 5 s on 4 vCPUs (AMD EPYC).", "Our DFT code, HSE06 single point (8 atoms, 54 k-points): 10 s on 16 vCPUs (AMD EPYC).", "Our DFT code, r²SCAN single point with band energies (8 atoms, 160 k-points, bands at 4 k-points): 6 s on 4 vCPUs (AMD EPYC).", "Our DFT code, r²SCAN DFPT Γ-point phonons, permittivity and Born charges with their ground state (8 atoms, 100 k-points, further k-points of its own for the field's response): 11 s on 16 vCPUs (AMD EPYC).", "pydefect, finite-size charge corrections, 42 runs: 2 to 3 s each on 4 vCPUs (AMD EPYC), summing to 1.8 min.", "Its runs, timed or not, include those on the perfect crystal, and the semilocal search for the defect's structures."]}}